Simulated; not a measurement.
{"formula": "Y2HfPt9", "space_group": "P4/mmm", "property": "Bader charges", "method": {"name": "r²SCAN, with Bader's analysis of the density", "program": "our DFT code", "known_error": "In our tests on over 100 crystals, our DFT code's and VASP's mean charges of an element differed by 0.01 e in the median, and by about 0.3 e at most, in perchlorates, where our DFT code's match a calculation with all the electrons."}, "notes": ["Sites are numbered by element in the order of the structure's list, and are given only where an element's atoms differ by 0.05 e or more.", "A Bader charge is not an oxidation state: in a salt it's usually smaller, and in an alloy it also counts how the atoms share the space.", "Our own script averages the atoms' charges, and gives any maximum of the density on a bond between two like atoms of a non-metal or metalloid to those atoms.", "Electrons between the atoms, as in an electride, count as an atom's unless the density has a maximum there.", "The values leave out spin–orbit coupling."], "structure": {"cell": {"a": 4.067, "c": 12.198}, "sites": [["Y", "2g", 0, 0, 0.332], ["Hf", "1a", 0, 0, 0], ["Pt", "1c", 0.5, 0.5, 0], ["Pt", "2e", 0, 0.5, 0.5], ["Pt", "2h", 0.5, 0.5, 0.3289], ["Pt", "4i", 0, 0.5, 0.1584]], "relaxed_in": "r²SCAN", "starting_structure": "a calculated one from the Alexandria database"}, "values": {"mean_charges_e": {"Y": 1.8, "Hf": 2.01, "Pt": -0.62}, "charges_of_unlike_sites_e": {"Pt1": -0.57, "Pt2": -0.61, "Pt3": -0.64, "Pt4": -0.63}, "mean_basin_volumes_Å3": {"Y": 12.2, "Hf": 11.3, "Pt": 18.5}}, "ground_state": {"method": "r²SCAN", "program": "our DFT code", "energy_above_hull_meV_per_atom": 1, "magnetic_order": "none"}, "run_times": {"this_property": ["Our DFT code, r²SCAN single point with Bader charges (12 atoms, 432 k-points): 42 s on 4 vCPUs (AMD EPYC)."]}}